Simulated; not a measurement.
{"formula": "C4H8ClN3O", "space_group": "P2_1/c", "property": "spin–orbit splittings at the band edges", "method": {"name": "r²SCAN with spin–orbit coupling", "program": "dft", "known_error": "In our tests on 11 semiconductors with no atom heavier than tellurium, r²SCAN's split-off energies were typically 5% under the measured ones (in Carrier and Wei, arXiv:cond-mat/0403409), while its gaps are usually too narrow, and its spin splittings have had only one test against measurement (Sakano et al., arXiv:1205.3005)."}, "notes": ["The bands, and so the gap, were made self-consistent with spin–orbit coupling, with no atom moved.", "The crystal has an inversion, which with time reversal keeps every level twofold, so no band's spins are split.", "Coordinates of k are in the reciprocal axes of the conventional cell.", "The remaining notes are on the crystal's structure and ground state.", "In a crystal of molecules, the gap in r²SCAN+rVV10 was typically 35 to 45% narrower than by G₀W₀ in our tests."], "structure": {"cell": {"a": 8.387, "b": 7.698, "c": 12.09, "beta": 125.07}, "sites": [["C", "4e", 0.0955, 0.2415, 0.1968], ["C", "4e", 0.1567, 0.0729, 0.1683], ["C", "4e", 0.1744, 0.5531, 0.1823], ["C", "4e", 0.2812, 0.2049, 0.6184], ["H", "4e", 0.0633, 0.7503, 0.36], ["H", "4e", 0.0256, 0.5921, 0.1419], ["H", "4e", 0.1596, 0.2543, 0.3048], ["H", "4e", 0.2264, 0.6323, 0.1346], ["H", "4e", 0.2653, 0.576, 0.2915], ["H", "4e", 0.3278, 0.0285, 0.0925], ["H", "4e", 0.3868, -0.0071, 0.5783], ["H", "4e", 0.4549, 0.1947, 0.5506], ["O", "4e", 0.1159, 0.5732, 0.6805], ["N", "4e", 0.1749, 0.1293, 0.6541], ["N", "4e", 0.2694, 0.1185, 0.1229], ["N", "4e", 0.3813, 0.1256, 0.5807], ["Cl", "4e", 0.4179, 0.7108, 0.5482]], "relaxed_in": "r²SCAN+rVV10", "starting_structure": "a measured one from the Crystallography Open Database"}, "values": {"r²SCAN_gap_without_the_coupling_eV": 4.38, "r²SCAN_gap_with_the_coupling_eV": 4.38, "valence_top_at": "zone-boundary point k = (0.5, 0, 0)", "conduction_bottom_at": "zone-boundary point k = (0.5, 0, 0)", "valence_spin_splitting_meV": 0, "valence_spin_splitting_coefficient_α_eV_Å": 0, "conduction_spin_splitting_meV": 0, "conduction_spin_splitting_coefficient_α_eV_Å": 0}, "ground_state": {"method": "r²SCAN+rVV10", "program": "dft", "energy_above_hull_meV_per_atom": 140, "magnetic_order": "none"}, "notes_on_the_results": {"notes": ["Without the coupling, neither edge is a threefold level that lies clear of the other bands, so no split-off energy is given."]}, "run_times": {"this_property": ["r²SCAN single point, 2 runs (68 atoms): 7 s (18 k-points) and 28 s (60 k-points) on 16 vCPUs.", "r²SCAN single point with band energies, 3 runs (68 atoms, 18 k-points): from 16 s (bands at 11 k-points) to 23 s (bands at 69 k-points) on 16 vCPUs, summing to 61 s.", "r²SCAN+SOC single point with band energies (68 atoms, 18 k-points, with a search for the band edges over many further k-points): 25 s on 16 vCPUs (AMD EPYC).", "Together these used 32 vCPU-minutes."]}}